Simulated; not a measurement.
{"formula": "TaCoB", "space_group": "P2_1/m", "property": "altermagnetism and spin splitting", "method": {"name": "r²SCAN", "program": "dft", "known_error": "Its classing of a given order agreed with a second analysis for all 137 antiferromagnets in our tests, so it is as sure as the calculated order and structure."}, "notes": ["In the calculated order, spins are parallel out to 2.42 Å, and opposed in half of the Co1–Co1 pairs at 2.45 Å and in half of the Co2–Co2 pairs at 2.50 Å. An element's sites are numbered as they come in the structure. The real crystal's pattern can be another.", "The values leave out spin–orbit coupling.", "The remaining notes are on the crystal's structure and ground state.", "r²SCAN puts the magnetic metals Cr, Fe and Co too low in energy beside many of their compounds, so one that has been made can seem unstable, most of all where that element is among its competing phases.", "r²SCAN can give a metal moments that are too large, or that the real one lacks, and can choose the wrong order."], "structure": {"cell": {"a": 5.916, "b": 3.231, "c": 10.175, "beta": 90.61}, "sites": [["Ta", "2e", 0.0317, 0.25, 0.2102], ["Ta", "2e", 0.5332, 0.25, 0.1197], ["Ta", "2e", 0.6551, 0.25, 0.4184], ["Co", "2e", 0.0006, 0.25, 0.5906], ["Co", "2e", 0.1452, 0.25, 0.9602], ["Co", "2e", 0.6396, 0.25, 0.701], ["B", "2e", 0.2357, 0.25, 0.4195], ["B", "2e", 0.2624, 0.25, 0.7509], ["B", "2e", 0.762, 0.25, 0.9199]], "relaxed_in": "r²SCAN", "starting_structure": "a calculated one from the Alexandria database"}, "values": {"is_altermagnet": false, "largest_spin_moment_within_a_sphere_μB": 1.03}, "ground_state": {"method": "r²SCAN", "program": "dft", "energy_above_hull_meV_per_atom": 20, "magnetic_order": "antiferromagnetic"}, "notes_on_the_results": {"notes": ["It isn't an altermagnet, since a translation takes one spin's atoms to the other's, which makes the two spins' bands the same at every k-point. None of the orders that were searched is one.", "The remaining notes are on the crystal's structure and ground state.", "The crystal lies 20 meV per atom above another structure of this formula, one built by analogy with a form of TaFeB, in space group P-62m.", "Another structure of this formula, one from the Materials Project in space group Pmmn, lies 11 meV per atom below the crystal."]}}